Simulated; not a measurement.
{"formula": "Ag2TeO5", "space_group": "Cc", "property": "band gap under pressure", "method": {"name": "r²SCAN, from cells of slightly less and more volume with the shape and atoms relaxed, at 0 K", "program": "dft", "known_error": "In our tests of r²SCAN on nine mostly stiff crystals without moments, the gap's dE/d ln V was on average 1.0 eV from the measured one and its dE/dP 7 meV per GPa, though a soft crystal's error per GPa can be many times that."}, "notes": ["The slopes leave out spin–orbit coupling, which can change them."], "values": {"gap_slope_with_pressure_meV_per_GPa": -14.1, "gap_slope_with_log_volume_eV": 1.25, "least_direct_gap_slope_with_log_volume_eV": 1.24, "hydrostatic_bulk_modulus_GPa": 88.6}, "structure": {"cell": {"a": 11.803, "b": 5.994, "c": 7.275, "beta": 122.44}, "sites": [["Ag", "4a", 0, 0.0515, 0], ["Ag", "4a", 0.18, 0.4307, 0.4738], ["Te", "4a", 0.3613, 0.003, 0.3505], ["O", "4a", 0.0461, 0.3801, 0.0425], ["O", "4a", 0.1825, 0.0998, 0.6638], ["O", "4a", 0.3148, 0.3118, 0.3666], ["O", "4a", 0.3647, 0.1193, 0.0995], ["O", "4a", 0.4353, 0.2642, 0.8248]], "relaxed_in": "r²SCAN", "starting_structure": "a calculated one from the Alexandria database"}, "ground_state": {"method": "r²SCAN", "program": "dft", "energy_above_hull_meV_per_atom": 41, "band_gap_eV": 0.57, "band_gap_with_spin_orbit_eV": 0.55, "magnetic_order": "none"}, "notes_on_the_results": {"notes": ["With 2% less and more volume (steps of 0.02 in ln V), and the shape and atoms relaxed, the pressure changes by +1.85 and −1.70 GPa, which is a bulk modulus of 88.6 GPa. Each 1% of volume changes a by 0.18%, b by 0.39% and c by 0.39%, and the angles too.", "The r²SCAN gap changes by −26 meV when squeezed and by +24 meV when stretched, so dE/d ln V is 1.25 eV and dE/dP is −14.1 meV per GPa.", "The least direct gap changes by −25 meV when squeezed and by +24 meV when stretched, so its dE/d ln V is 1.24 eV and its dE/dP is −14.0 meV per GPa.", "The remaining notes are on the crystal's structure and ground state.", "At its size, the gap in r²SCAN is typically 20 to 40% too narrow, by our tests, and can be under half the real one."]}, "run_times": {"this_property": ["r²SCAN relaxation in a fixed cell, 7 runs (16 atoms, 192 k-points): from 13 s (3 steps) to 77 s (5 steps) on 16 vCPUs, summing to 4.3 min.", "r²SCAN single point with band energies, 3 runs (16 atoms, 120 k-points, bands at 60 k-points): 7 to 9 s each on 16 vCPUs (AMD EPYC), summing to 24 s.", "Together these used 76 vCPU-minutes."]}}